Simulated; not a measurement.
{"formula": "KScMo2O8", "space_group": "P-3m1", "property": "band gap under pressure", "method": {"name": "r²SCAN, from cells of slightly less and more volume with the shape and atoms relaxed, at 0 K", "program": "dft", "known_error": "In our tests of r²SCAN on nine mostly stiff crystals without moments, the gap's dE/d ln V was on average 1.0 eV from the measured one and its dE/dP 7 meV per GPa, though a soft crystal's error per GPa can be many times that."}, "notes": ["The remaining notes are on the crystal's structure and ground state.", "In a wide-gap oxide of Ti, V, Nb, Ta, Mo or W, the gap in r²SCAN is typically 0 to 15% below the measured edge of absorption, by our tests."], "caution": "Some of these results are doubtful; see the notes after them.", "structure": {"cell": {"a": 5.793, "c": 7.171}, "sites": [["K", "1a", 0, 0, 0], ["Sc", "1b", 0, 0, 0.5], ["Mo", "2d", "1/3", "2/3", 0.2441], ["O", "2d", "1/3", "2/3", 0.0042], ["O", "6i", 0.1652, 0.8348, 0.3232]], "relaxed_in": "r²SCAN", "starting_structure": "a calculated one from the Materials Project"}, "values": {"gap_slope_with_pressure_meV_per_GPa": 6.5, "gap_slope_with_log_volume_eV": -0.21, "least_direct_gap_slope_with_log_volume_eV": -0.21, "hydrostatic_bulk_modulus_GPa": 31.7}, "ground_state": {"method": "r²SCAN", "program": "dft", "energy_above_hull_meV_per_atom": 0, "band_gap_eV": 4.11, "magnetic_order": "none"}, "notes_on_the_results": {"notes": ["With 2% less and more volume (steps of 0.02 in ln V), and the shape and atoms relaxed, the pressure changes by +0.69 and −0.57 GPa, which is a bulk modulus of 31.7 GPa. Each 1% of volume changes a by 0.15% and c by 0.70%.", "The r²SCAN gap changes by +4 meV when squeezed and by −4 meV when stretched, so dE/d ln V is −0.21 eV and dE/dP is 6.5 meV per GPa.", "The gap stays direct, so the least direct gap has nearly the same slope.", "A slope of under 1 eV in the volume is within the method's error, so even its sign is unsure."]}, "run_times": {"this_property": ["r²SCAN relaxation in a fixed cell, 5 runs (12 atoms, 243 k-points): from 8 s (2 steps) to 12 s (5 steps) on 16 vCPUs (AMD EPYC), summing to 49 s.", "r²SCAN single point with band energies, 3 runs (12 atoms, 4×4×4 k-mesh, bands at 35 k-points): 10 s each on 4 vCPUs (AMD EPYC), summing to 30 s.", "Together these used 15 vCPU-minutes."]}}